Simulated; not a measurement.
{"formula": "Sc8Zr4In", "space_group": "C2/m", "property": "relaxed structure and formation energy", "method": {"name": "r²SCAN", "program": "dft", "known_error": "On alloys and other crystals with few anions or none in our tests, it missed measured formation enthalpies by 0.05 eV per atom and volumes by 1.5% on average. Its competing phases and elements may have used any of our builds. Put on one zero, their energies agreed within 0.13 meV per atom in nine of ten, but about one magnetic run in fifty ended in another state."}, "notes": ["A learned potential took the relaxation's first steps, and DFT finished it. No distortion of lower symmetry was looked for, except any that an order of spins or orbitals brings, so the crystal may be unstable against one.", "The hull is built from a list of measured and predicted phases of these elements, in the same method. Most of those were relaxed by a learned potential and then loosely by DFT, which in a few left the potential's cell as it was.", "In our tests the cohesive energies of 22 transition metals missed by 0.4 eV per atom on average, and a compound carries its elements' errors in proportion.", "The states at the Fermi level are averaged over about 0.1 eV.", "A label such as Sc1 counts that element's sites, in the structure's order.", "The formation energy is relative to hcp Sc (ferromagnetic in r²SCAN, unlike the real metal; the moments lower that metal by about 40 meV per Sc atom), ω-Zr (lower in r²SCAN than its usual form) and tetragonal In.", "Our list of phases has no other structure of this formula, so none was compared."], "caution": "Some of these results are doubtful; see the notes after them.", "values": {"formation_energy_eV_per_atom": -0.034, "energy_above_hull_meV_per_atom": 90, "cohesive_energy_eV_per_atom": 4.45, "band_gap_eV": 0.0, "states_at_fermi_level_per_eV_per_atom": 1.14, "unenhanced_sommerfeld_coefficient_mJ_per_K2_per_mol_of_atoms": 2.7, "density_g_per_cm3": 4.5, "volume_Å3_per_atom": 23.82, "magnetic_order": "ferromagnetic", "kind_of_order_is_decided_in_this_method": false, "net_moment_μB_per_formula_unit": 0.72, "dimensions_of_bonding": 3, "is_polar": false, "nearest_neighbours_Å": {"Sc–Sc": 2.8, "Sc–Zr": 3.04, "Sc–In": 3.19}, "neighbours": {"Sc1": "7 Sc at 3.04 to 3.41 Å and 5 Zr (1 at 3.12, 2 at 3.19 and 2 at 3.31 Å) [anticuboctahedron]", "Sc2": "3 Zr (1 at 3.04 and 2 at 3.25 Å), 2 In at 3.19 Å and 7 Sc at 3.21 to 3.41 Å [anticuboctahedron]", "Sc3": "6 Sc at 3.03 to 3.31 Å, 2 In at 3.19 Å and 4 Zr (2 at 3.25 and 2 at 3.50 Å) [cuboctahedron]", "Sc4": "5 Sc at 2.80 to 3.22 Å and 6 Zr (2 at 3.10, 2 at 3.30 and 2 at 3.36 Å)", "Zr1": "9 Sc at 3.04 to 3.25 Å, 2 Zr at 3.22 Å and 1 In at 3.32 Å [anticuboctahedron]", "Zr2": "9 Sc at 3.12 to 3.50 Å and 4 Zr (2 at 3.22 and 2 at 3.26 Å)", "In": "8 Sc at 3.19 Å, 2 In at 3.22 Å and 2 Zr at 3.32 Å [cuboctahedron]"}, "lowest_mixture_of_other_formulas": [{"formula": "ScZr8", "space_group": "P6/mmm", "share_of_atoms": 0.346, "formation_energy_eV_per_atom": -0.02, "structure_is_by_analogy": true}, {"formula": "Sc", "share_of_atoms": 0.346}, {"formula": "Sc3In", "space_group": "P6_3/mmc", "share_of_atoms": 0.308, "formation_energy_eV_per_atom": -0.382, "structure_is_from": "the Materials Project"}], "energy_above_that_mixture_meV_per_atom": 90}, "structure": {"cell": {"a": 15.654, "b": 3.217, "c": 12.81, "beta": 106.26}, "sites": [["Sc", "4i", 0.2589, 0, 0.2965], ["Sc", "4i", 0.3169, 0, 0.947], ["Sc", "4i", 0.4333, 0, 0.777], ["Sc", "4i", 0.4601, 0, 0.3876], ["Zr", "4i", 0.1203, 0, 0.8237], ["Zr", "4i", 0.1557, 0, 0.4724], ["In", "2a", 0, 0, 0]], "relaxed_in": "r²SCAN", "before_relaxation": {"source": "a calculated one from the Alexandria database", "space_group": "C2/m", "cell": {"a": 15.648, "b": 3.2, "c": 12.769, "beta": 106.43}, "sites": [["Sc", "4i", 0.2591, 0, 0.2958], ["Sc", "4i", 0.3166, 0, 0.9473], ["Sc", "4i", 0.4319, 0, 0.7749], ["Sc", "4i", 0.4603, 0, 0.3872], ["Zr", "4i", 0.1195, 0, 0.8238], ["Zr", "4i", 0.1556, 0, 0.4723], ["In", "2a", 0, 0, 0]]}}, "notes_on_the_results": {"notes": ["The magnetic order is undecided, since the lowest states are too close to rank with confidence. DFT often gives a metal weak moments that the real one lacks, so this one's may not be real."]}, "run_times": {"relaxation_and_ground_state": ["The learned potential PET-MAD, first guess at the structure, which DFT may not use (13 atoms): 10 s on 4 vCPUs (Intel Xeon).", "r²SCAN single point (13 atoms, 40 k-points, spin-polarised): 38 s on 4 vCPUs (AMD EPYC).", "r²SCAN single point, 13 runs (13 atoms): from 8 s (144 k-points, light settings) to 71 s (324 k-points, spin-polarised) on 16 vCPUs (AMD EPYC), summing to 6.0 min.", "r²SCAN relaxation (13 atoms, 144 k-points, spin-polarised, 6 steps): 60 s on 16 vCPUs (AMD EPYC).", "r²SCAN single point with band energies (13 atoms, 324 k-points, bands at 232 k-points, spin-polarised): 2.5 min on 16 vCPUs (AMD EPYC).", "Together these used 2.6 vCPU-hours."]}}